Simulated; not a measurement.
{"material": "amorphous SiO₂/largely crystalline HfO₂ with an oxide layer of 75% Ta and 25% Lu", "family": "dipole layers between amorphous silica and largely crystalline hafnia", "design": {"dopant": "Lu", "codopant": "Ta", "share": 75}, "added_cations_1e14_per_cm2": {"Lu": 1.81, "Ta": 5.44}, "method": "Learned potentials made this structure. NEP89 quenched the two films, and PET-MAD relaxed them, and then, with every mass set to 25 u, melted the middle of the stack at 5000 K, held it at 3200 K for 4.5 ps, cooled it to 1400 K in 9 ps and then to 100 K, and relaxed it. r²SCAN at 500 eV (PAW, Γ point, dipole correction) then relaxed it for up to 12 steps, towards 0.12 eV/Å. Atoms tagged 0 stayed where the potentials put them, and those tagged 2 moved as one body. The undoped stacks' and crystalline oxides' values were calculated beforehand in the DFT code, with the same PAW files. A threshold shift is the vacuum step of a blank, which is the same stack with a layer of HfO₂, less this stack's.", "check_against_measurements": "This method missed its check: for six elements, differences between mean shifts were 0.32 V off, where 0.25 was allowed and predicting no change gives 0.44. That supports a large change's direction, and not its size. The other quantities are unchecked. No measured shift was compared for Lu.", "limits": "There is no silicon channel, gate metal or fixed charge, and the layer was put at the interface by hand. The potentials have no explicit long-range electrostatics. PET-MAD's energies favour large dipoles more than r²SCAN's do, so it probably exaggerates differences between layers. The slab's free faces can set its gap. The melt's height is fixed by an assumed volume for each oxide, which the added thickness mostly repeats.", "note": "This is one small glass. Its step scatters from glass to glass by 0.6 to 1.2 V, depending on the layer, so only the mean of many is a prediction. A state's shares are as the DFT code divides it among the atoms, and another division would give other shares.", "zero_of_the_shifts": "The blank only adds HfO₂ to HfO₂, which should shift nothing, yet its vacuum step lies 0.26 ± 0.05 V from that of the stack with no layer, for an unknown cause. So the zero of these shifts is unsure by about that much, and those from the blank were mostly more negative than the measured ones.", "threshold_shift_of_all_cells_V": {"mean": 0.035, "standard_error": 0.078, "cells": 127, "mean_from_the_stack_with_no_layer": 0.296}, "r2SCAN": {"vacuum_step_hafnia_less_silica_eV": -3.022, "slab_gap_eV": 3.03, "highest_filled_state_shares": {"Si": 0.01, "O": 0.89, "Hf": 0.0, "Ta": 0.02, "Lu": 0.07}, "lowest_empty_state_shares": {"Si": 0.0, "O": 0.39, "Hf": 0.46, "Ta": 0.14, "Lu": 0.0}, "threshold_shift_V": 1.406, "largest_force_left_eV_per_angstrom": 0.346, "dopants": {"Lu": {"effective_coordination_number": 5.46, "oxygen_bond_angstrom": 2.187, "share_of_its_oxygens_on_Si": 0.25, "share_of_its_oxygens_on_Hf": 0.58}, "Ta": {"effective_coordination_number": 4.68, "oxygen_bond_angstrom": 1.909, "share_of_its_oxygens_on_Si": 0.23, "share_of_its_oxygens_on_Hf": 0.46}}, "Si_O_Si_bridges": 40, "oxygens_on_one_Si": 16, "O_O_bonds": 0}, "structure_from_the_learned_potentials": {"cell_angstrom": [10.5, 10.5, 30.0], "elements": "Si O Si O O O O O O Si O O O O Si Si O Si O Si O O O O Si O Si Si O O Si O O Si Si Si O O O Si O Si O O O Si Si Si Si O O O O O O O O O O O Si Si O O Si O O Si O O O O Hf O O O O O O O O O O O Hf Hf Hf O Hf O O O O O Hf Hf O O Hf O Hf O O O Hf O O O O Hf Hf O O Hf O O O O Hf Hf O O Hf Hf O O Hf O O Hf O O O Hf Hf O O O Hf O Hf O Hf O Ta O O O O Ta O O O O O O Ta O Lu Ta O O Ta O O O Lu Ta O O", "tags": "11101010110010101110000110000110000010011010110111100110111000100001110011112122211211121222111221212222121122212221211121121112211112211221222211111111111111111111111111", "positions_angstrom": [[2.667, 9.715, 11.988], [0.044, 0.79, 10.504], [0.345, 4.764, 15.786], [9.895, 1.526, 6.391], [4.395, 1.66, 18.432], [2.95, 8.216, 5.668], [9.612, 3.645, 18.901], [3.954, 6.67, 9.093], [7.368, 4.843, 10.486], [9.014, 0.83, 11.045], [7.539, 0.433, 5.622], [5.524, 9.154, 5.593], [6.052, 4.271, 13.007], [8.316, 4.594, 8.034], [7.262, 0.31, 13.103], [4.426, 3.384, 8.916], [3.285, 2.898, 12.912], [7.024, 5.187, 8.933], [1.821, 2.724, 10.595], [0.412, 2.685, 6.933], [1.203, 8.597, 7.58], [1.874, 0.763, 8.558], [1.94, 2.366, 6.517], [1.587, 9.659, 13.224], [5.368, 8.682, 11.8], [10.326, 4.081, 6.369], [7.068, 9.426, 6.064], [8.041, 10.284, 8.663], [0.317, 2.795, 8.562], [5.411, 8.701, 10.176], [6.598, 0.495, 16.175], [9.375, 7.399, 7.614], [2.1, 6.208, 7.163], [9.219, 7.242, 5.996], [4.06, 9.236, 6.323], [2.875, 1.327, 7.368], [0.672, 5.456, 17.21], [3.12, 4.274, 8.588], [8.546, 5.795, 5.671], [5.154, 2.669, 17.342], [4.105, 9.332, 12.569], [1.636, 7.568, 6.39], [6.614, 9.485, 12.421], [5.764, 4.244, 8.563], [0.678, 6.832, 12.146], [3.164, 2.316, 11.421], [8.265, 1.59, 6.499], [5.107, 7.766, 8.879], [1.138, 7.387, 10.746], [4.412, 2.871, 10.483], [7.982, 10.303, 10.252], [0.289, 7.352, 5.464], [3.415, 0.221, 6.324], [9.74, 5.84, 15.263], [2.228, 8.614, 10.886], [9.588, 9.929, 8.327], [8.923, 4.037, 12.874], [2.945, 0.694, 11.413], [6.741, 1.769, 12.659], [7.849, 1.303, 8.078], [10.303, 8.498, 8.377], [2.657, 5.803, 8.637], [1.594, 6.143, 9.791], [7.112, 9.356, 7.696], [8.732, 4.411, 6.49], [4.313, 8.902, 7.874], [8.168, 8.371, 5.462], [1.006, 1.742, 9.589], [5.438, 10.113, 16.924], [10.404, 8.066, 9.918], [4.19, 2.051, 8.014], [7.878, 3.098, 5.998], [3.34, 3.803, 14.679], [4.272, 6.212, 20.873], [0.464, 8.281, 15.982], [2.367, 3.653, 18.812], [0.797, 4.308, 24.537], [6.199, 3.36, 18.463], [4.298, 4.308, 24.537], [0.798, 9.557, 24.537], [9.55, 1.898, 22.528], [0.895, 0.927, 17.942], [4.529, 6.621, 17.248], [7.798, 9.556, 24.536], [7.939, 9.708, 18.608], [4.693, 10.075, 18.873], [6.078, 7.37, 20.444], [4.299, 9.556, 24.537], [2.724, 7.649, 20.495], [6.049, 9.874, 22.717], [6.047, 1.901, 22.528], [9.549, 9.873, 22.716], [7.887, 8.527, 20.468], [6.134, 5.932, 19.044], [9.607, 7.049, 16.97], [2.548, 8.406, 24.108], [4.295, 7.116, 24.475], [5.14, 7.116, 12.16], [9.549, 3.157, 24.11], [4.19, 3.784, 16.714], [4.299, 5.741, 23.007], [7.8, 4.307, 24.538], [7.801, 7.115, 24.478], [4.3, 1.867, 24.484], [9.59, 7.442, 20.494], [2.548, 4.626, 22.719], [6.114, 8.456, 18.614], [9.319, 0.47, 19.645], [9.549, 4.621, 22.715], [6.049, 3.156, 24.111], [9.549, 8.406, 24.108], [4.332, 3.506, 20.577], [0.798, 7.115, 24.481], [4.3, 0.494, 23.012], [2.543, 7.152, 22.524], [4.472, 8.689, 20.462], [0.799, 1.866, 24.483], [4.172, 0.859, 20.798], [7.839, 4.74, 19.098], [0.831, 4.881, 19.244], [2.55, 1.904, 22.529], [4.19, 5.465, 14.377], [9.658, 2.294, 20.417], [2.548, 3.158, 24.112], [2.556, 9.501, 18.984], [9.947, 8.737, 18.618], [2.691, 2.397, 20.4], [6.05, 4.624, 22.719], [6.049, 7.149, 22.525], [5.827, 2.2, 20.294], [7.887, 5.913, 20.867], [1.035, 0.816, 20.759], [0.858, 3.346, 20.769], [7.8, 0.491, 23.01], [0.798, 5.743, 23.008], [9.496, 6.216, 18.904], [6.46, 6.75, 8.644], [7.799, 1.865, 24.479], [0.8, 0.494, 23.011], [0.652, 6.019, 20.934], [7.801, 5.74, 23.008], [9.552, 7.149, 22.526], [6.048, 8.406, 24.107], [2.55, 9.878, 22.72], [5.874, 6.089, 13.533], [6.276, 7.026, 15.217], [8.472, 2.308, 10.773], [7.567, 6.46, 12.911], [5.931, 1.997, 16.109], [0.75, 10.034, 19.335], [7.082, 0.079, 14.701], [8.862, 0.343, 12.603], [2.341, 6.386, 19.05], [10.224, 0.448, 15.153], [7.902, 0.55, 17.147], [7.73, 3.006, 20.538], [0.175, 9.241, 14.411], [9.355, 8.29, 13.744], [4.053, 5.126, 18.701], [7.483, 3.514, 11.929], [6.469, 0.369, 19.608], [2.233, 1.988, 15.56], [6.308, 7.011, 17.07], [7.749, 5.656, 17.187], [1.537, 4.593, 14.758], [8.014, 8.262, 17.042], [9.526, 6.111, 13.134], [0.62, 1.666, 16.232], [0.816, 8.629, 20.739], [10.201, 3.283, 16.102]]}, "structure_after_r2SCAN": {"cell_angstrom": [10.5, 10.5, 30.0], "elements": "Si O Si O O O O O O Si O O O O Si Si O Si O Si O O O O Si O Si Si O O Si O O Si Si Si O O O Si O Si O O O Si Si Si Si O O O O O O O O O O O Si Si O O Si O O Si O O O O Hf O O O O O O O O O O O Hf Hf Hf O Hf O O O O O Hf Hf O O Hf O Hf O O O Hf O O O O Hf Hf O O Hf O O O O Hf Hf O O Hf Hf O O Hf O O Hf O O O Hf Hf O O O Hf O Hf O Hf O Ta O O O O Ta O O O O O O Ta O Lu Ta O O Ta O O O Lu Ta O O", "tags": "11101010110010101110000110000110000010011010110111100110111000100001110011112122211211121222111221212222121122212221211121121112211112211221222211111111111111111111111111", "positions_angstrom": [[2.75, 9.701, 11.893], [0.056, 0.826, 10.501], [0.918, 4.68, 15.745], [9.895, 1.526, 6.391], [4.885, 1.823, 18.441], [2.95, 8.216, 5.668], [10.117, 3.788, 18.869], [3.954, 6.67, 9.093], [7.331, 4.788, 10.508], [9.035, 0.848, 11.038], [7.539, 0.433, 5.622], [5.524, 9.154, 5.593], [6.051, 4.22, 13.298], [8.316, 4.594, 8.034], [7.335, 0.306, 13.09], [4.426, 3.384, 8.916], [3.453, 2.914, 12.854], [7.025, 5.167, 8.937], [1.86, 2.717, 10.605], [0.412, 2.685, 6.933], [1.203, 8.597, 7.58], [1.874, 0.763, 8.558], [1.94, 2.366, 6.517], [1.656, 9.625, 13.106], [5.446, 8.683, 11.775], [10.326, 4.081, 6.369], [7.068, 9.426, 6.064], [8.041, 10.284, 8.663], [0.317, 2.795, 8.562], [5.44, 8.69, 10.161], [6.845, 0.524, 16.14], [9.375, 7.399, 7.614], [2.1, 6.208, 7.163], [9.219, 7.242, 5.996], [4.06, 9.236, 6.323], [2.875, 1.327, 7.368], [1.159, 5.491, 17.134], [3.12, 4.274, 8.588], [8.546, 5.795, 5.671], [5.639, 2.81, 17.322], [4.162, 9.305, 12.521], [1.636, 7.568, 6.39], [6.676, 9.49, 12.41], [5.764, 4.244, 8.563], [0.756, 6.921, 12.16], [3.228, 2.313, 11.392], [8.265, 1.59, 6.499], [5.112, 7.757, 8.863], [1.179, 7.414, 10.712], [4.469, 2.874, 10.468], [7.994, 10.335, 10.256], [0.289, 7.352, 5.464], [3.415, 0.221, 6.324], [10.213, 5.632, 15.19], [2.303, 8.611, 10.787], [9.588, 9.929, 8.327], [8.986, 3.948, 12.94], [3.027, 0.693, 11.37], [6.768, 1.774, 12.719], [7.849, 1.303, 8.078], [10.303, 8.498, 8.377], [2.657, 5.803, 8.637], [1.599, 6.13, 9.805], [7.112, 9.356, 7.696], [8.732, 4.411, 6.49], [4.313, 8.902, 7.874], [8.168, 8.371, 5.462], [1.029, 1.758, 9.579], [5.666, 10.201, 16.897], [10.417, 8.073, 9.925], [4.19, 2.051, 8.014], [7.878, 3.098, 5.998], [3.987, 3.809, 14.541], [4.786, 6.363, 20.811], [0.959, 8.191, 15.902], [2.886, 3.814, 18.756], [1.31, 4.483, 24.489], [6.74, 3.455, 18.413], [4.811, 4.484, 24.489], [1.31, 9.733, 24.489], [10.062, 2.074, 22.48], [1.599, 1.008, 17.942], [5.011, 6.865, 17.278], [8.311, 9.732, 24.488], [8.462, 9.822, 18.573], [5.156, 10.206, 18.876], [6.595, 7.525, 20.394], [4.812, 9.732, 24.489], [3.228, 7.81, 20.438], [6.562, 10.05, 22.669], [6.559, 2.076, 22.48], [10.062, 10.049, 22.668], [8.398, 8.662, 20.436], [6.666, 6.078, 18.977], [10.044, 6.956, 16.791], [3.06, 8.582, 24.06], [4.808, 7.292, 24.427], [5.304, 7.13, 12.211], [10.062, 3.332, 24.062], [4.734, 3.971, 16.7], [4.812, 5.917, 22.959], [8.313, 4.483, 24.49], [8.314, 7.291, 24.43], [4.812, 2.042, 24.436], [10.109, 7.572, 20.418], [3.061, 4.801, 22.671], [6.623, 8.628, 18.575], [9.844, 0.665, 19.517], [10.062, 4.796, 22.667], [6.562, 3.332, 24.062], [10.062, 8.581, 24.06], [4.844, 3.647, 20.536], [1.311, 7.29, 24.433], [4.813, 0.67, 22.964], [3.055, 7.328, 22.475], [5.006, 8.83, 20.468], [1.312, 2.042, 24.435], [4.677, 1.006, 20.775], [8.344, 4.853, 19.044], [1.336, 5.015, 19.188], [3.063, 2.08, 22.481], [4.404, 5.681, 14.484], [10.182, 2.45, 20.37], [3.061, 3.334, 24.064], [3.068, 9.57, 19.026], [10.459, 8.9, 18.639], [3.219, 2.547, 20.33], [6.562, 4.8, 22.671], [6.562, 7.325, 22.477], [6.351, 2.336, 20.249], [8.401, 6.054, 20.815], [1.507, 0.971, 20.754], [1.388, 3.498, 20.712], [8.312, 0.667, 22.962], [1.311, 5.919, 22.959], [9.997, 6.342, 18.809], [6.469, 6.738, 8.665], [8.311, 2.041, 24.431], [1.313, 0.669, 22.962], [1.135, 6.16, 20.885], [8.314, 5.916, 22.96], [10.064, 7.325, 22.477], [6.561, 8.582, 24.059], [3.062, 10.053, 22.672], [6.052, 6.163, 13.61], [6.706, 7.097, 15.19], [8.458, 2.334, 10.846], [7.709, 6.267, 12.768], [6.308, 2.073, 16.065], [1.245, 10.169, 19.336], [7.234, 0.023, 14.678], [8.925, 0.319, 12.593], [2.812, 6.534, 19.01], [10.773, 0.355, 15.27], [8.175, 0.532, 17.066], [8.246, 3.151, 20.506], [0.407, 9.146, 14.417], [9.48, 8.123, 14.084], [4.541, 5.297, 18.633], [7.512, 3.541, 12.001], [6.971, 0.502, 19.597], [2.943, 1.971, 15.497], [6.808, 7.139, 17.053], [8.205, 5.706, 17.095], [2.122, 4.493, 14.764], [8.546, 8.292, 17.075], [9.679, 6.026, 13.143], [1.335, 1.608, 16.176], [1.319, 8.775, 20.753], [10.861, 3.188, 16.168]]}, "run_times": ["melt and quench of 2 cells with the learned potential PET-MAD, 64 runs (170 atoms): 3,289 to 6,056 s each on 4 vCPUs (AMD EPYC, Intel Xeon).", "r²SCAN relaxation, 127 runs (170 atoms): 133 to 1,243 s each on 16 vCPUs (AMD EPYC, Intel Xeon).", "HSE06 single point, 4 runs (170 atoms): 658 to 1,104 s each on 16 vCPUs (AMD EPYC, Intel Xeon)."]}